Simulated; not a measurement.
{"formula": "IrGa2", "space_group": "Pnma", "property": "orbital make-up of the electronic states", "method": {"name": "r²SCAN, with Löwdin's projections of the states", "program": "our DFT code", "known_error": "In our tests on 61 crystals, our DFT code and VASP agreed within 0.05 eV on a centre and 1 point on a share nine times in ten, but another choice of orbitals often changes a share by 10 to 60% of itself, and typically moves a centre by 0.1 eV, or by 0.3 for an early metal's d and 0.7 for a metal's p."}, "notes": ["Our DFT code projects the states on free atoms' orbitals, made orthogonal by Löwdin's method, and our own script averages over energy, so counts and shares are approximate.", "A shell's centre is the mean energy of the middle 80% of its filled states, over all its element's atoms, and its marks are the means around their 10% and 90% points. Its count includes its share of the bonds, so a formally empty shell has one too.", "Energies are from the Fermi level, and states are counted down to −12 eV, or −17 for Ga 4s and Ga 4p. A shell may have gaps between its marks, so its centre is a mean and needn't be a level. Weight in a distant band can pull a mark far out, and the centre too.", "Densities of states are of both spins, and are converged to about 5%, except beside narrow peaks and in dips. Those at the Fermi level are averaged over about 0.1 eV, so beside a steep edge they take in its tail.", "The rest of the states lies in shells that aren't named, such as most elements' outer s, or in no orbital, as between the atoms. Most metals' empty p shells aren't projected on, so their neighbours' counts and shares take in part of that weight.", "These states are calculated without spin–orbit coupling, which would split Ir 5d."], "structure": {"cell": {"a": 5.732, "b": 3.785, "c": 8.303}, "sites": [["Ir", "4c", 0.2421, 0.25, 0.169], ["Ga", "4c", 0.3463, 0.25, 0.4671], ["Ga", "4c", 0.4429, 0.25, 0.8505]], "relaxed_in": "r²SCAN", "starting_structure": "a calculated one from the Open Quantum Materials Database"}, "values": {"filled_shells": {"Ir 5d": {"electrons_per_atom": 8.1, "centre_eV": -3.14, "lower_mark_eV": -5.7, "upper_mark_eV": -1.4}, "Ga 4s": {"electrons_per_atom": 1.0, "centre_eV": -7.18, "lower_mark_eV": -10.7, "upper_mark_eV": -2.5}, "Ga 4p": {"electrons_per_atom": 2.1, "centre_eV": -4.58, "lower_mark_eV": -9.4, "upper_mark_eV": -1.1}}, "states_at_the_fermi_level_per_eV_per_atom": 0.19, "mean_states_per_eV_per_atom_in_ranges_from_the_fermi_level": {"−1.5 to 0 eV": 0.38, "−0.3 to 0 eV": 0.18, "0 to 0.3 eV": 0.2, "0 to 1.5 eV": 0.23}, "shares_at_the_fermi_level_percent": {"Ir 5d": 47, "Ga 4p": 39, "Ga 4s": 9, "the rest": 5}, "states_at_the_fermi_level_per_eV_per_atom_of_its_element": {"Ir 5d": 0.27, "Ga 4s": 0.024, "Ga 4p": 0.11}}, "ground_state": {"method": "r²SCAN", "program": "our DFT code", "energy_above_hull_meV_per_atom": 22, "magnetic_order": "none"}, "notes_on_the_results": {"notes": ["Within 1.5 eV of the Fermi level the density of states, per eV and atom and averaged over about 0.1 eV, is highest (0.80) at the lower end of that range. Within 1.5 eV of the Fermi level it is lowest (0.18) at −0.15 eV.", "The remaining notes are on the crystal's structure and ground state.", "The crystal lies 22 meV per atom above another structure of this formula, a measured one (COD 1535434) in space group Cmcm."]}, "run_times": {"this_property": ["Our DFT code, r²SCAN single point with density of states (12 atoms, 270 k-points, 1,632-point k-mesh for the density of states): 61 s on 16 vCPUs (Intel Xeon)."]}}